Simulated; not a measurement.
{"formula": "Ba2PdThO6", "space_group": "Fm-3m", "property": "effective masses", "method": {"name": "r²SCAN without spin–orbit coupling or phonons, as the bare bands' conductivity masses, averaged over each edge's carriers at 300 K", "program": "The DFT code and BoltzTraP2 26.3.1", "known_error": "We have no test on the bands of thorium, whose masses depend strongly on the functional."}, "notes": ["The distance to the next band is the least at one k-point, among the states within 0.1 eV of the edge.", "In reality an actinide's 5f bands are much changed by spin–orbit coupling and by correlation, which are left out, so the figures for any edge that is made of them are only a rough guide.", "The remaining notes are on the crystal's structure and ground state.", "In our tests on compounds of Rh, Ir, Pd, Pt or Au with oxygen or a halogen, the gap in r²SCAN was typically 30 to 50% narrower than HSE06's, which may itself be too wide."], "values": {"electron_mass_mₑ": 0.58, "electron_density_of_states_mass_mₑ": 4.5, "effective_density_of_conduction_states_at_300_K_per_cm3": 2.4e+20, "conduction_bottom_at": "Γ", "distance_to_the_next_conduction_band_eV": 0.0, "hole_mass_mₑ": 3.0, "hole_density_of_states_mass_mₑ": 11, "effective_density_of_valence_states_at_300_K_per_cm3": 9.4e+20, "valence_top_at": "X", "distance_to_the_next_valence_band_eV": 0.0}, "structure": {"cell": {"a": 8.512}, "sites": [["Ba", "8c", 0.25, 0.25, 0.25], ["Pd", "4a", 0, 0, 0], ["Th", "4b", 0.5, 0.5, 0.5], ["O", "24e", 0.2356, 0, 0]], "relaxed_in": "r²SCAN", "starting_structure": "a calculated one from the Alexandria database"}, "ground_state": {"method": "r²SCAN", "program": "dft", "energy_above_hull_meV_per_atom": 14, "magnetic_order": "none"}, "notes_on_the_results": {"notes": ["The conduction band comes within 0.02 eV of its bottom at X too.", "Two bands meet at the conduction bottom, to within 5 meV.", "Two bands meet at the valence top, to within 5 meV."]}, "run_times": {"this_property": ["r²SCAN single point with band energies, 3 runs (10 atoms, 4×4×4 k-mesh): from 8 s (bands at 20 k-points) to 21 s (bands at 120 k-points) on 4 vCPUs (Intel Xeon), summing to 37 s.", "r²SCAN single point with band energies, 4 runs (10 atoms, 4×4×4 k-mesh): from 8 s (bands at 242 k-points) to 11 s (bands at 320 k-points) on 16 vCPUs (Intel Xeon), summing to 38 s.", "BoltzTraP2, band interpolation and Boltzmann transport (10 atoms, 6 bands, 589 irreducible k-points): 25 s on 4 vCPUs (AMD EPYC).", "Together these used 14 vCPU-minutes."]}}